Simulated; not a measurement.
{"formula": "Mg2C3", "space_group": "C2/m", "property": "barrier to an ion's migration", "of": {"ion": "Mg", "charge": 2, "mechanism": "interstitial", "path": "the easiest"}, "method": {"name": "HSE06 in a supercell, on paths from nudged elastic bands in the learned potential PET-MAD", "program": "The DFT code, with UPET 0.3.1 and ASE 3.30 for the paths", "known_error": "In our tests on 21 barriers of charged defects in insulators, nearly all of them vacancies, HSE06 missed the measured one by 0.16 eV on average and was too low in 17, where r²SCAN missed by 0.13 eV."}, "notes": ["The barrier is the least energy, above the lowest form of one isolated interstitial, at which the hops that were found join into an endless path. The energy to make the interstitial, its binding to other defects, and zero-point motion are left out.", "The supercell has 60 atoms and repeats every 9.0 Å, with the crystal's lattice held. The interstitial is made by adding Mg²⁺, against a uniform background charge, so no polaron goes with it. The lattice is r²SCAN's, and HSE06's own could give another barrier. The potential has no notion of charge, so its own energies may be those of another charge.", "The potential's own figures, the hops' lengths and the size corrections come from structures that the learned potential PET-MAD relaxed and DFT didn't. The potential was trained on r²SCAN, and has no notion of charge.", "Each energy has its own size correction, for the strain between the defect and its periodic copies, which the potential finds in a cell of 300 atoms. By a sum over point charges, the charge's interaction with its copies makes the barrier too high by about 0.4 eV divided by the static permittivity, which wasn't calculated.", "HSE06 samples the supercell's whole zone with one special k-point.", "The search follows a limited number of forms and hops, and can miss a lower path.", "Fixed settings of the search for hops, unless a run says otherwise: BFGS relaxes the defect's forms to 0.015 eV/Å or for 150 steps, whichever comes first. Each hop is first relaxed halfway along, in up to 5 of the roomiest ways past the atoms in between. Only hops that may bear on a barrier, and a few more, get a band, by one of those ways. Another way gets one only if its middle lies below that band's top, so a lower way can be missed. A band starts with 5 to 9 images between its ends, and has springs of 1 eV/Å² and the improved tangent. FIRE moves it to 0.3 eV/Å or for 25 steps, and then, with its top image climbing and looser limits for the others, to 0.04 eV/Å or for 80 steps. A band that passes a resting place is split there. A top image that hasn't settled is then moved on its own, by BFGS. A hop is given up if its ends relax to other places, if over 0.12 eV/Å is left on its top image, or if an atom jumps over 2.2 Å between images. In a larger cell BFGS relaxes each form and saddle to 0.01 eV/Å or for 110 steps, with a saddle kept from moving along its unstable mode, or along its band if none is found. It counts as lost there if its fastest atom's distance to one of its 4 nearest neighbours changes by over 0.3 Å. Any band still running 120 minutes into the search is stopped, and so is any relaxation at 180 minutes.", "Fixed settings of the denser bands in PET-MAD: up to 12 hops that still have no saddle, and may decide the easiest path or the barrier that was asked for, get such bands from two starts, and keep the lower. Those have 7 to 35 images between their ends, whatever number the run has set, and springs of 5 eV/Å². FIRE moves them whole for up to 250 steps, and only then do their top images climb, by BFGS. They are given up 220 minutes into the search, and in this potential the search's other two limits on time are 180 minutes longer than usual.", "Fixed settings of DFT's correction of a hop: it takes up to 10 quasi-Newton steps, which start from the potential's force constants and move no atom over 0.2 Å. They end once the next is predicted to change the energy by under 0.02 eV, or 0.06 after the last that is allowed, and that change is added. A saddle whose first forces reach 0.15 eV/Å (rms) is also tested by a step off it, if any step is left. HSE06 takes its own such steps after the semilocal functional's, from that one's geometry and force constants wherever it has settled the cell.", "The remaining notes are on the crystal's structure and ground state.", "The gap in r²SCAN is typically 20 to 30% too narrow, by our tests."], "caution": "The crystal's structure or ground state is in some doubt; see the notes after the results.", "structure": {"cell": {"a": 4.773, "b": 4.678, "c": 5.012, "beta": 104.31}, "sites": [["Mg", "4i", 0.3083, 0, 0.6984], ["C", "2a", 0, 0, 0], ["C", "4i", 0.1957, 0, 0.2386]], "relaxed_in": "r²SCAN", "starting_structure": "a calculated one from the Materials Cloud three-dimensional crystals database, as copied in the data set Massive Atomic Diversity"}, "values": {"barrier_eV": 0.44, "path_crosses_the_crystal": "along [101]", "hops_calculated_in_DFT": [{"between": "form A and form B", "atoms_move_by_Å": [1.78, 1.77], "saddle_above_the_lowest_form_eV": 0.44}], "energy_above_the_lowest_form_eV": {"form A": 0.0, "form B": 0.31}, "neighbours_of_the_ion_that_moves_farthest": {"at_the_limiting_saddle": "5 C at 2.00 to 2.27 Å, 2 more C at 2.41 to 2.45 Å and 2 Mg at 2.45 to 2.48 Å", "nearest_other_atom_there": "Mg at 2.89 Å", "nearest_C_there_had_they_not_moved": "1.59 to 2.34 Å", "nearest_C_when_it_is_on_its_lattice_site": "6 at 2.23 to 2.50 Å"}, "size_correction_in_the_barrier_eV": -0.03, "by_the_learned_potential_alone": {"barrier_eV": 0.27, "energies_along_the_limiting_hop_without_size_correction_eV": [0.0, 0.03, 0.11, 0.21, 0.29, 0.3, 0.28], "limiting_hop_bows_by_Å": 0.0}}, "ground_state": {"method": "r²SCAN", "program": "dft", "energy_above_hull_meV_per_atom": 112, "magnetic_order": "none"}, "notes_on_the_results": {"notes": ["As the potential relaxes it, without DFT, the interstitial can rest in several forms. Form A is at (0.50, 0.32, 0.50), with 4 C at 2.11 to 2.16 Å and 4 Mg at 2.49 Å. Form B, which is 0.15 eV higher, is at (0.00, 0.32, 0.00), with 5 C at 1.97 to 2.14 Å, 2 more C at 2.39 Å and 2 Mg at 2.41 Å.", "For comparison, r²SCAN by the DFT code puts the limiting saddle 0.44 eV above the same form of the interstitial, with the same correction for the cell's size, where HSE06 has 0.44.", "On the interstitial as r²SCAN had relaxed it, HSE06 found forces of 0.21 eV/Å (rms), and took 1 step, which moved atoms by up to 0.07 Å. On the saddle as r²SCAN had relaxed it, HSE06 found forces of 0.19 eV/Å (rms), and took 1 step, which moved atoms by up to 0.03 Å.", "Of 20 candidate hops, the potential has a finished band for 16. The search dropped 1 of the 20 beforehand, for lying over about 5 eV halfway or for sliding to another resting place. With no correction for the cell's size, it has the limiting hop's top at 0.30 eV. The lowest hops that this calculation left to the potential are one from form A to form A, of 1.67 Å along b, with its top at 0.27 eV; one from form A to form B, in which 2 atoms move together, by 2.12 and 1.78 Å, at 0.68 eV; one from form A to form A, in which 2 atoms move together, by 2.12 and 1.77 Å, at 0.77 eV. Those with no finished band include one from form B to form B, of 1.73 Å along b, whose roughly relaxed middle lies at 0.42 eV.", "HSE06's barrier was sought only for the easiest path. In the semilocal functional, the easiest path takes 0.44 eV, and joining hops into one network in all three directions takes 0.63 eV without a size correction, by a calculation that rests partly on structures which only the potential relaxed.", "In the supercell the potential has 0.30 eV for the saddle that limits its own easiest path, and on the same structures, with no atom moved, a second potential, PET-OMat, has 0.31 eV.", "The remaining notes are on the crystal's structure and ground state.", "Another structure of this formula, one from the Materials Project in space group Pnnm, lies 53 meV per atom below the crystal."]}, "run_times": {"this_property": ["HSE06 single point, 8 runs: from 7 s (5 atoms, 108 k-points) to 26 s (61 atoms, 1 k-point, charged cell) on 16 vCPUs (AMD EPYC), summing to 2.5 min.", "r²SCAN single point, 8 runs: from 5 s (5 atoms, 108 k-points) to 12 s (61 atoms, 1 k-point, charged cell) on 4 vCPUs (AMD EPYC), summing to 68 s.", "The learned potential PET-MAD, relaxations and nudged elastic bands for an interstitial's hops, then single points of the smaller cell in PET-OMat (61 atoms, at least 16 paths, minima and saddles relaxed again with 301 atoms): 70 min on 16 vCPUs (AMD EPYC).", "The learned potential PET-MAD, finite-difference Hessian to precondition DFT's steps, 3 runs (61 atoms): 40 to 42 s each on 4 vCPUs (Intel Xeon), summing to 2.0 min.", "Together these used 20 vCPU-hours."]}}